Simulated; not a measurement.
{"formula": "SrBiS2F", "space_group": "P4/nmm", "property": "refractive index and optical absorption", "method": {"name": "r²SCAN with spin–orbit coupling, by independent particles, with the shift that would give HSE06's gap without the coupling, and without excitons, local fields or phonons", "program": "dft", "known_error": "In our tests it missed 15 measured gaps of compounds of Tl, Pb or Bi by 0.4 eV on average, mostly too low, and eight refractive indices were 4% too high."}, "notes": ["Each transition is smeared by 0.1 eV, which limits how well an onset is placed.", "Local fields would lower the index and the absorption most for light polarised perpendicular to its layers. In our tests on four layered semiconductors, that index less the one within the layers was 0.2 to 0.6 too high, so a large birefringence may be half the real one, and a small one many times too small or of the wrong sign.", "The remaining notes are on the crystal's structure and ground state.", "The ground state's two gaps alone don't show whether spin–orbit coupling has inverted the bands.", "Without spin–orbit coupling, the gap in r²SCAN+rVV10 of a compound of Pb, Bi or Po can be far wider than the real one, as it is in PbTe and Bi₂Te₃.", "With spin–orbit coupling a gap in r²SCAN+rVV10 is usually too narrow, unless the bands are inverted, so it needn't be nearer the real one than the gap without."], "caution": "Some of these results are doubtful; see the notes after them.", "values": {"refractive_index_at_long_wavelengths": 3.64, "electronic_permittivity": 13.3, "refractive_index_at_589_nm": 3.9, "refractive_index_at_589_nm_by_polarisation": {"across c": 4.39, "along c": 2.9}, "birefringence_at_long_wavelengths": 1.503, "birefringence_at_589_nm": 1.494, "abbe_number": null, "onset_of_direct_absorption_at_1_per_μm_eV": 0.71, "onset_above_band_gap_eV": 0.0, "onset_of_direct_absorption_at_10_per_μm_eV": 1.15, "direct_absorption_at_589_nm_per_μm": 45, "efficiency_of_an_ideal_solar_cell_0.5_μm_thick_by_direct_absorption_percent": 24.0}, "structure": {"origin_choice": 2, "cell": {"a": 4.03, "c": 13.905}, "sites": [["Sr", "2c", 0.25, 0.25, 0.1031], ["Bi", "2c", 0.25, 0.25, 0.6315], ["S", "2c", 0.25, 0.25, 0.3892], ["S", "2c", 0.25, 0.25, 0.81], ["F", "2a", 0.75, 0.25, 0]], "relaxed_in": "r²SCAN+rVV10", "starting_structure": "a measured one from the Crystallography Open Database"}, "measured": ["The measured optical gap is 1.07 eV, at an unstated temperature, by optical absorption, on a powder, taken here to be of the form with space group P4/nmm (Chen et al., Inorganic Chemistry, 2022).", "A measured optical gap includes the effect of vibrations, which usually narrow it, by as much as 1 eV in the widest gaps. The exciton's binding lowers it too, and only some calculations include that. It can lie above a calculated one where the gap is indirect or forbidden, or where it is read from a Tauc plot, which depends on the kind of transition that is assumed."], "ground_state": {"method": "r²SCAN+rVV10", "program": "dft", "energy_above_hull_meV_per_atom": 0, "magnetic_order": "none"}, "notes_on_the_results": {"notes": ["Every transition is moved up by 0.20 eV, which without the coupling would make the least direct gap 1.22 eV, as in HSE06. The coupling narrows r²SCAN's least direct gap by 0.51 eV, to 0.51 eV, which the shift makes 0.71 eV. It narrows r²SCAN's band gap by 0.51 eV, and the same change turns the 1.22 eV in HSE06 into 0.71 eV.", "The absorption at 589 nm is rough: near that height above the edge, a sum on this k-mesh without the coupling is up to 20% off the converged absorption. The absorption that is given below without the coupling is the converged one.", "Some polarisation reaches 1 per μm at 0.71 eV, and at 1.54 eV all of them do, a spread of 0.83 eV. By axis, it is first reached at 0.71 eV across c and 1.54 eV along c.", "Up to 8 eV, the mean ε₂, smoothed, has peaks of 6.4 at 1.2 eV, 16 at 2.2 eV and 6.3 at 5.2 eV.", "Light of 589 nm lies above the direct gap, so the index there is the real part of a complex one, which we haven't tested and which can change fast with the wavelength. The mean index doesn't rise from 656 nm to 486, where it is 3.99 and 2.73, so it has no Abbe number.", "Sunlight (AM1.5G) offers 60.1 mA/cm² above the band gap of 0.71 eV, of which a film 500 nm thick on a mirror, with no reflection at its front, absorbs 60.0. With only the radiative loss of a perfect absorber with that gap, a film's efficiency would be 24.0%.", "Without the coupling, by the same functional and shift, absorption would reach 1 per μm at 1.22 eV, which is at its band gap of 1.22 eV; the spread between polarisations would be 1.05 eV; at 589 nm the absorption would be 30 per μm and the index 3.93; a film's efficiency would be 32.9%."]}, "run_times": {"this_property": ["r²SCAN single point, 2 runs (10 atoms): 3 s (36 k-points) and 6 s (243 k-points) on 4 vCPUs (AMD EPYC).", "r²SCAN single point with band energies, 5 runs (10 atoms, 36 k-points): from 4 s (bands at 4 k-points) to 8 s (bands at 41 k-points) on 4 vCPUs (AMD EPYC), summing to 25 s.", "HSE06 single point with band energies (10 atoms, 98 k-points, bands at 1 k-point): 57 s on 16 vCPUs (AMD EPYC).", "r²SCAN+SOC single point with band energies (10 atoms, 36 k-points, with a search for the band edges): 68 s on 16 vCPUs (AMD EPYC).", "r²SCAN+SOC ground state and band symmetries (10 atoms, 72 k-points): 22 s on 16 vCPUs (AMD EPYC).", "r²SCAN+SOC single point with independent-particle optics (10 atoms, 363 k-points, 2,904-point k-mesh for the optics, 106 empty bands): 9.3 min on 16 vCPUs (AMD EPYC).", "r²SCAN single point with independent-particle optics (10 atoms, 363 k-points, 2,904-point k-mesh for the optics, 53 empty bands): 65 s on 16 vCPUs (AMD EPYC).", "r²SCAN single point with independent-particle optics (10 atoms, 72 k-points, 53 empty bands): 68 s on 4 vCPUs (AMD EPYC).", "Together these used 3.5 vCPU-hours."]}}